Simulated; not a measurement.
{"formula": "NaIn(AsO4)F", "space_group": "C2/c", "property": "orbital make-up of the electronic states", "method": {"name": "r²SCAN, with Löwdin's projections of the states", "program": "our DFT code", "known_error": "In our tests on 61 crystals, our DFT code and VASP agreed within 0.05 eV on a centre and 1 point on a share nine times in ten, but another choice of orbitals often changes a share by 10 to 60% of itself, and typically moves a centre by 0.1 eV, or by 0.3 for an early metal's d and 0.7 for a metal's p."}, "notes": ["Our DFT code projects the states on free atoms' orbitals, made orthogonal by Löwdin's method, and our own script averages over energy, so counts and shares are approximate.", "A shell's centre is the mean energy of the middle 80% of its filled states, over all its element's atoms, and its marks are the means around their 10% and 90% points. Its count includes its share of the bonds, so a formally empty shell has one too.", "What a shell has below the lowest energy that is counted, as in the 2s bands of N, O and F, is left out, so its count can be short.", "Energies are from the valence-band top, and states are counted down to −12 eV, or −17 for In 5s and As 4s. A shell may have gaps between its marks, so its centre is a mean and needn't be a level. Weight in a distant band can pull a mark far out, and the centre too.", "The shares of the highest filled and the lowest empty state are means over any states that are degenerate with them. Those within 0.3 eV can differ, since a flatter band nearby can outweigh that state.", "These states are calculated without spin–orbit coupling, which would split In 5p.", "The remaining notes are on the crystal's structure and ground state.", "The gap in r²SCAN is typically 20 to 30% too narrow, by our tests."], "caution": "Some of these results are doubtful; see the notes after them.", "structure": {"cell": {"a": 6.9, "b": 8.952, "c": 7.708, "beta": 115.66}, "sites": [["Na", "4e", 0, 0.3414, 0.25], ["In", "4a", 0, 0, 0], ["As", "4e", 0, 0.6859, 0.25], ["O", "8f", 0.1203, 0.2078, 0.6427], ["O", "8f", 0.1776, 0.4302, 0.9157], ["F", "4e", 0, 0.0952, 0.25]], "relaxed_in": "r²SCAN", "starting_structure": "a calculated one from the Open Quantum Materials Database"}, "values": {"filled_shells": {"In 5s": {"electrons_per_atom": 0.5, "centre_eV": -5.48, "lower_mark_eV": -7.9, "upper_mark_eV": -2.0}, "In 5p": {"electrons_per_atom": 0.7, "centre_eV": -3.72, "lower_mark_eV": -6.3, "upper_mark_eV": -1.4}, "As 4s": {"electrons_per_atom": 0.5, "centre_eV": -7.92, "lower_mark_eV": -9.2, "upper_mark_eV": -6.7}, "As 4p": {"electrons_per_atom": 1.2, "centre_eV": -4.13, "lower_mark_eV": -5.3, "upper_mark_eV": -2.5}, "O 2p": {"electrons_per_atom": 5.0, "centre_eV": -1.82, "lower_mark_eV": -5.2, "upper_mark_eV": -0.3}, "F 2p": {"electrons_per_atom": 5.6, "centre_eV": -3.42, "lower_mark_eV": -5.0, "upper_mark_eV": -2.0}}, "shares_within_0.3_eV_of_the_valence_band_top_percent": {"O 2p": 97, "the rest": 2}, "shares_within_0.3_eV_of_the_conduction_band_bottom_percent": {"In 5s": 27, "O 2p": 14, "As 4s": 11, "F 2p": 1, "In 5p": 1, "the rest": 45}, "shares_of_the_highest_filled_state_percent": {"O 2p": 98, "F 2p": 1, "the rest": 1}, "shares_of_the_lowest_empty_state_percent": {"In 5s": 27, "O 2p": 12, "As 4s": 11, "F 2p": 1, "the rest": 48}}, "ground_state": {"method": "r²SCAN", "program": "our DFT code", "energy_above_hull_meV_per_atom": 0, "magnetic_order": "none"}, "notes_on_the_results": {"notes": ["The rest of the states lies in shells that aren't named, such as most elements' outer s, or in no orbital, as between the atoms. At the conduction-band bottom it is so large that the named shells are a poor description. Most metals' empty p shells aren't projected on, so their neighbours' counts and shares take in part of that weight."]}, "run_times": {"this_property": ["Our DFT code, r²SCAN single point with density of states (16 atoms, 100 k-points, 968-point k-mesh for the density of states): 39 s on 16 vCPUs (Intel Xeon)."]}}